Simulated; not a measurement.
{"formula": "LaScGeO5", "space_group": "C2/c", "property": "electronic permittivity and Born charges", "method": {"name": "HSE06 perturbation theory, with the ions held, on the structure from r²SCAN", "program": "dft", "known_error": "In our tests of HSE06 on 19 crystals without moments, the electronic permittivity was typically 2% from the measured one, and at worst 35% too low."}, "notes": ["The indices and the reflectance, at normal incidence, hold well below the gap and above the vibrations, and the polarisability is by Clausius and Mossotti's relation. A single permittivity is a mean over directions, and the single index and the reflectance follow from the mean electronic permittivity. The principal indices are listed lowest first, and the birefringence is their spread.", "Tensors have x along a and y in the plane of a and b, and a Born tensor is that of the atom at its site's listed position, with a row for each direction of the field. An element's sites are numbered in the structure's order.", "The structure's stability wasn't tested in HSE06.", "The remaining notes are on the crystal's structure and ground state.", "The gap in r²SCAN is typically 20 to 30% too narrow, by our tests."], "structure": {"cell": {"a": 6.872, "b": 9.302, "c": 7.276, "beta": 111.63}, "sites": [["La", "4e", 0, 0.3281, 0.25], ["Sc", "4a", 0, 0, 0], ["Ge", "4e", 0, 0.6785, 0.25], ["O", "4e", 0, 0.087, 0.25], ["O", "8f", 0.1109, 0.2124, 0.6165], ["O", "8f", 0.1757, 0.4372, 0.9249]], "relaxed_in": "r²SCAN", "starting_structure": "a calculated one from the Alexandria database"}, "values": {"electronic_permittivity": 3.63, "refractive_index": 1.91, "principal_refractive_indices": [1.858, 1.903, 1.953], "birefringence": 0.095, "reflectance_below_the_gap": 0.097, "electronic_polarisability_Å3_per_formula_unit": 12.1, "electronic_permittivity_tensor": [[3.46, 0, -0.02], [0, 3.81, 0], [-0.02, 0, 3.62]], "born_charges_e": [{"site": "La", "mean": 4.06, "tensor": [[3.76, 0, 0.37], [0, 4.86, 0], [0.24, 0, 3.57]]}, {"site": "Sc", "mean": 3.99, "tensor": [[3.75, -0.13, -0.35], [-0.26, 3.89, 0.71], [0.05, 0.59, 4.33]]}, {"site": "Ge", "mean": 3.29, "tensor": [[3.18, 0, -0.07], [0, 3.54, 0], [-0.27, 0, 3.14]]}, {"site": "O1", "mean": -2.73, "tensor": [[-1.64, 0, 0.78], [0, -3.24, 0], [0.73, 0, -3.31]]}, {"site": "O2", "mean": -2.18, "tensor": [[-2.26, 0.37, 0.08], [0.26, -2.27, -0.4], [0.06, -0.32, -2.03]]}, {"site": "O3", "mean": -2.12, "tensor": [[-2.27, -0.33, -0.44], [-0.31, -2.26, -0.04], [-0.43, -0.13, -1.84]]}]}, "ground_state": {"method": "r²SCAN", "program": "dft", "energy_above_hull_meV_per_atom": 9, "magnetic_order": "none"}, "run_times": {"this_property": ["HSE06 single point (16 atoms, 16 k-points): 10 s on 16 vCPUs (AMD EPYC).", "HSE06 DFPT permittivity and Born charges with their ground state (16 atoms, 16 k-points, further k-points of its own for the field's response): 50 s on 16 vCPUs (AMD EPYC).", "Together these used 16 vCPU-minutes."]}}